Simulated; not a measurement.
{"formula": "Y2Cu3Ga", "space_group": "Imm2", "property": "electric field gradients and quadrupole couplings", "method": {"name": "r²SCAN", "program": "dft", "known_error": "In our tests on 74 crystals, 83 quadrupole couplings of various elements lay typically 10% from the measured ones, and within 25% four times in five, though small ones can be far off."}, "notes": ["The gradients are for atoms at rest. Vzz is the tensor's principal value of largest size. A coupling is the size of eQVzz/h, for the isotope's tabulated quadrupole moment Q (Stone, IAEA, INDC(NDS)-0833, 2021). A site's number counts its element's sites in the structure's order."], "caution": "Some of these results are doubtful; see the notes after them.", "values": {"sites": {"Y1": {"Vzz_1e21_V_per_m2": 1.76, "asymmetry": 0.48}, "Y2": {"Vzz_1e21_V_per_m2": 2.74, "asymmetry": 0.44}, "Cu1": {"Vzz_1e21_V_per_m2": -5.07, "asymmetry": 0.88, "Vzz_axis": "along c (towards a neighbouring Cu)", "isotope": "63Cu", "quadrupole_coupling_size_MHz": 27.0, "highest_NQR_line_MHz": 15.1}, "Cu2": {"Vzz_1e21_V_per_m2": 6.55, "asymmetry": 0.12, "Vzz_axis": "along a", "isotope": "63Cu", "quadrupole_coupling_size_MHz": 34.9, "highest_NQR_line_MHz": 17.5}, "Cu3": {"Vzz_1e21_V_per_m2": 3.79, "asymmetry": 0.77, "Vzz_axis": "along b", "isotope": "63Cu", "quadrupole_coupling_size_MHz": 20.2, "highest_NQR_line_MHz": 11.0}, "Ga": {"Vzz_1e21_V_per_m2": 8.84, "asymmetry": 0.27, "isotope": "69Ga", "quadrupole_coupling_size_MHz": 36.6, "highest_NQR_line_MHz": 18.5}}}, "structure": {"cell": {"a": 3.825, "b": 4.076, "c": 14.786}, "sites": [["Y", "2a", 0, 0, 0], ["Y", "2b", 0, 0.5, 0.2579], ["Cu", "2a", 0, 0, 0.4243], ["Cu", "2a", 0, 0, 0.5861], ["Cu", "2b", 0, 0.5, 0.8326], ["Ga", "2b", 0, 0.5, 0.6679]], "relaxed_in": "r²SCAN", "starting_structure": "a calculated one from the Alexandria database"}, "ground_state": {"method": "r²SCAN", "program": "dft", "energy_above_hull_meV_per_atom": 67, "magnetic_order": "none"}, "notes_on_the_results": {"notes": ["By Löwdin's projections, Cu1's d orbitals hold 9.73 electrons, and dxy + dx²−y² − (dxz + dyz)/2 − dz² is 0.00, with z along the axis of Vzz; Cu2's d orbitals hold 9.70 electrons, and dxy + dx²−y² − (dxz + dyz)/2 − dz² is −0.04, with z along the axis of Vzz; Cu3's d orbitals hold 9.71 electrons, and dxy + dx²−y² − (dxz + dyz)/2 − dz² is −0.01, with z along the axis of Vzz. These counts move charge from anions to cations, so they compare only between sites with like neighbours, and to about 0.03 electron. A positive imbalance makes Vzz more positive, but uneven p orbitals, which aren't counted, often outweigh it.", "At Y1, Y2 and Ga, a coarser mesh of k-points may change the gradient by up to a quarter, or by 0.04 × 10²¹ V/m² where it is small.", "Where the asymmetry is near 1, Vzz's sign and axis say little.", "The remaining notes are on the crystal's structure and ground state.", "Another structure of this formula, one from Alexandria in space group Fmmm, lies 29 meV per atom below the crystal."]}, "run_times": {"this_property": ["r²SCAN single point with electric field gradients, 2 runs (6 atoms): 36 s (1,728 k-points) and 42 s (3,456 k-points) on 16 vCPUs (Intel Xeon).", "r²SCAN single point (6 atoms, 800 k-points): 47 s on 4 vCPUs (Intel Xeon).", "Together these used 24 vCPU-minutes."]}}